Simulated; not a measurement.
{"formula": "Bi3InSe6", "space_group": "P2_1/m", "property": "orbital make-up of the electronic states", "method": {"name": "r²SCAN+rVV10, with Löwdin's projections of the states", "program": "our DFT code", "known_error": "In our tests on 61 crystals, our DFT code and VASP agreed within 0.05 eV on a centre and 1 point on a share nine times in ten, but another choice of orbitals often changes a share by 10 to 60% of itself, and typically moves a centre by 0.1 eV, or by 0.3 for an early metal's d and 0.7 for a metal's p."}, "notes": ["Our DFT code projects the states on free atoms' orbitals, made orthogonal by Löwdin's method, and our own script averages over energy, so counts and shares are approximate.", "A shell's centre is the mean energy of the middle 80% of its filled states, over all its element's atoms, and its marks are the means around their 10% and 90% points. Its count includes its share of the bonds, so a formally empty shell has one too.", "Energies are from the valence-band top, and states are counted down to −17 eV. A shell may have gaps between its marks, so its centre is a mean and needn't be a level. Weight in a distant band can pull a mark far out, and the centre too.", "The shares of the highest filled and the lowest empty state are means over any states that are degenerate with them. Those within 0.3 eV can differ, since a flatter band nearby can outweigh that state.", "The rest of the states lies in shells that aren't named, such as most elements' outer s, or in no orbital, as between the atoms.", "These states are calculated without spin–orbit coupling, which would split Bi 6p, In 5p and Se 4p, and could mix or swap the make-up of the band edges.", "The remaining notes are on the crystal's structure and ground state.", "The ground state's band edges weren't searched for again with spin–orbit coupling, so its gap with that may be too wide. The ground state's two gaps alone don't show whether spin–orbit coupling has inverted the bands.", "Without spin–orbit coupling, the gap in r²SCAN+rVV10 of a compound of Pb, Bi or Po can be far wider than the real one, as it is in PbTe and Bi₂Te₃.", "With spin–orbit coupling a gap in r²SCAN+rVV10 is usually too narrow, unless the bands are inverted, so it needn't be nearer the real one than the gap without."], "caution": "The crystal's structure or ground state is in some doubt; see the notes after the results.", "structure": {"cell": {"a": 9.526, "b": 4.068, "c": 14.692, "beta": 92.08}, "sites": [["Bi", "2e", 0.0121, 0.25, 0.1453], ["Bi", "2e", 0.4425, 0.25, 0.7183], ["Bi", "2e", 0.8512, 0.25, 0.4372], ["In", "2e", 0.6573, 0.25, 0.9527], ["Se", "2e", 0.1503, 0.25, 0.4277], ["Se", "2e", 0.1596, 0.25, 0.9821], ["Se", "2e", 0.1561, 0.25, 0.7193], ["Se", "2e", 0.5202, 0.25, 0.1099], ["Se", "2e", 0.5337, 0.25, 0.4074], ["Se", "2e", 0.7989, 0.25, 0.7959]], "relaxed_in": "r²SCAN+rVV10", "starting_structure": "a calculated one from the Alexandria database"}, "values": {"filled_shells": {"Bi 6s": {"electrons_per_atom": 1.9, "centre_eV": -10.38, "lower_mark_eV": -13.7, "upper_mark_eV": -4.1}, "Bi 6p": {"electrons_per_atom": 2.3, "centre_eV": null, "lower_mark_eV": null, "upper_mark_eV": -1.7}, "In 5s": {"electrons_per_atom": 1.0, "centre_eV": -6.15, "lower_mark_eV": -12.2, "upper_mark_eV": -3.7}, "In 5p": {"electrons_per_atom": 1.6, "centre_eV": null, "lower_mark_eV": null, "upper_mark_eV": -1.8}, "Se 4p": {"electrons_per_atom": 4.5, "centre_eV": -2.35, "lower_mark_eV": -5.1, "upper_mark_eV": -0.7}}, "shares_within_0.3_eV_of_the_valence_band_top_percent": {"Se 4p": 84, "Bi 6s": 10, "Bi 6p": 4, "the rest": 2}, "shares_within_0.3_eV_of_the_conduction_band_bottom_percent": {"Bi 6p": 39, "Se 4p": 29, "In 5s": 18, "In 5p": 2, "Bi 6s": 1, "the rest": 12}, "shares_of_the_highest_filled_state_percent": {"Se 4p": 82, "Bi 6s": 11, "Bi 6p": 4, "the rest": 3}, "shares_of_the_lowest_empty_state_percent": {"Bi 6p": 44, "Se 4p": 22, "In 5s": 17, "In 5p": 3, "the rest": 14}}, "ground_state": {"method": "r²SCAN+rVV10", "program": "our DFT code", "energy_above_hull_meV_per_atom": 17, "magnetic_order": "none"}, "notes_on_the_results": {"notes": ["Part of Bi 6p lies far down, among the s bands, which pull its lower mark down to −10.6 eV, and can pull its centre too, which comes out at −3.79 eV, so neither is given as a value.", "Part of In 5p lies far down, among the s bands, which pull its lower mark down to −13.5 eV, and can pull its centre too, which comes out at −6.21 eV, so neither is given as a value.", "The remaining notes are on the crystal's structure and ground state.", "The crystal's relaxation moved far from the starting structure.", "Another structure of this formula, one from the Materials Project in space group R3m, lies 12 meV per atom below the crystal."]}, "run_times": {"this_property": ["Our DFT code, r²SCAN+rVV10 single point with density of states (20 atoms, 63 k-points, 336-point k-mesh for the density of states): 79 s on 16 vCPUs (AMD EPYC)."]}}